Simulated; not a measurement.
{"formula": "ZnS", "space_group": "P6_3mc", "property": "pair of antisites", "of": {"defect": "S and Zn on each other's sites", "charge": 0}, "method": {"name": "r²SCAN supercell, relaxed in a fixed cell", "program": "dft", "known_error": "It wasn't checked against measurement; in seven tests a larger cell changed it by up to 0.34 eV, and may change it by more where the two atoms aren't neighbours or leave their sites."}, "notes": ["Two nearby atoms of unlike elements, from among S and Zn, were exchanged in a supercell of 224 atoms that repeats every 10.1 Å, and all atoms were relaxed in the fixed cell.", "Only the neutral defect was calculated, though in a crystal with a gap a charged one may cost less.", "An element's sites are numbered in the order in which the structure lists them.", "The remaining notes are on the crystal's structure and ground state.", "The gap in r²SCAN is typically 20 to 30% too narrow, by our tests."], "structure": {"cell": {"a": 3.811, "c": 49.799}, "sites": [["Zn", "2a", 0, 0, 0], ["Zn", "2a", 0, 0, 0.1252], ["Zn", "2a", 0, 0, 0.3126], ["Zn", "2b", "1/3", "2/3", 0.0626], ["Zn", "2b", "1/3", "2/3", 0.2501], ["Zn", "2b", "1/3", "2/3", 0.4375], ["Zn", "2b", "1/3", "2/3", 0.6876], ["Zn", "2b", "1/3", "2/3", 0.875], ["S", "2a", 0, 0, 0.0469], ["S", "2a", 0, 0, 0.172], ["S", "2a", 0, 0, 0.3594], ["S", "2b", "1/3", "2/3", 0.1095], ["S", "2b", "1/3", "2/3", 0.297], ["S", "2b", "1/3", "2/3", 0.4844], ["S", "2b", "1/3", "2/3", 0.7345], ["S", "2b", "1/3", "2/3", 0.9219]], "relaxed_in": "r²SCAN", "starting_structure": "a measured one from the Crystallography Open Database"}, "values": {"energy_to_exchange_two_nearby_atoms_eV": 7.1}, "ground_state": {"method": "r²SCAN", "program": "dft", "energy_above_hull_meV_per_atom": 0, "magnetic_order": "none"}, "notes_on_the_results": {"notes": ["The cheapest pair that stays exchanged is S7–Zn5 (4.47 Å), whose exchange takes 7.10 eV.", "The mean distance to the atoms that were nearest to each site goes from 2.33 to 2.85 Å with Zn on S7's site (4 Zn, which end at 2.51 to 3.15 Å) and from 2.33 to 2.88 Å with S on Zn5's site (4 S, which end at 2.07 to 3.26 Å). The distances that shorten by 0.4 Å or more, to under 3.6 Å, are 2 S–Zn from 3.81 to 2.32 Å, 2 Zn–Zn from 3.81 to 3.12 Å, 1 S–Zn from 3.81 to 3.01 Å, 1 Zn–Zn from 3.81 to 3.32 Å, 1 S–Zn from 3.81 to 3.18 Å, 2 S–Zn from 3.81 to 3.33 Å and 6 more, which may include new bonds. Besides, 2 Zn and 2 S move by 0.6 to 1.2 Å.", "The crystal's gap in r²SCAN is 2.71 eV, and the swap leaves 2.0 electrons in it, about 0.3 eV above the valence band, and 2.0 electrons in it, about 0.8 eV above the valence band.", "A learned potential (PET-OMat) gave DFT its first guesses. It also pushed the atoms around this pair to look for other minima, and the lowest that it reached in that way led DFT to the form that counts. Also relaxed: S3–Zn8 (4.47 Å) from a pushed guess, at the same energy; S8–Zn6 (4.47 Å) from a pushed guess, at the same energy; S2–Zn7 (4.47 Å) from a pushed guess, at the same energy; S6–Zn1 (4.47 Å) from a pushed guess, 0.09 eV higher; S1–Zn2 (5.45 Å) from a pushed guess, 0.29 eV higher; S2–Zn2 (2.33 Å), 0.42 eV higher; S1–Zn1 (2.33 Å), 0.44 eV higher; S7–Zn7 (2.33 Å), 0.46 eV higher; S3–Zn3 (2.33 Å), 0.46 eV higher; S8–Zn8 (2.33 Å), 0.46 eV higher; S5–Zn5 (2.33 Å), 0.46 eV higher; S6–Zn6 (2.33 Å), 0.46 eV higher; and 7 more. S1–Zn4 (2.34 Å), S6–Zn1 (2.33 Å), S3–Zn8 (2.33 Å), S5–Zn3 (2.33 Å), S7–Zn5 (2.33 Å), S8–Zn6 (2.33 Å), S2–Zn7 (2.33 Å), S4–Zn2 (2.33 Å) and S1–Zn2 (3.90 Å) don't count, since on relaxing one of the two atoms goes back to its own site. Further pairs were relaxed only with that potential, which puts S8–Zn4 (7.97 Å), S7–Zn8 (7.97 Å), S1–Zn7 (7.35 Å) and 11 more higher, though it can misrank them, but can't rule out S2–Zn5 (4.47 Å), S4–Zn7 (4.47 Å), S7–Zn3 (4.47 Å) and 12 more."]}, "run_times": {"this_property": ["Choice of a supercell, 2 runs: 1 to 2 s each on 16 vCPUs (AMD EPYC).", "The learned potential PET-OMat, relaxations of a supercell with an antisite pair, 2 runs (224 atoms): 4.8 min (9 defect positions) and 9.8 min (46 defect positions) on 16 vCPUs (AMD EPYC).", "r²SCAN relaxation in a fixed cell, 43 runs (224 atoms, 4 k-points): from 1.8 min (6 steps) to 28 min (40 steps) on 16 vCPUs (AMD EPYC), summing to 5.0 h.", "r²SCAN single point, 96 runs (224 atoms): from 2.1 min (4 k-points, spin-polarised) to 8.3 min (9 k-points, spin-polarised) on 16 vCPUs (AMD EPYC), summing to 7.8 h.", "r²SCAN single point, 2 runs (32 atoms): 46 s (28 k-points) and 1.7 min (63 k-points) on 4 vCPUs (Intel Xeon 6975P-C).", "Together these used 209 vCPU-hours.", "Its runs, timed or not, include those on the perfect crystal."]}}